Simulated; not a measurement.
{"formula": "Sn", "space_group": "I4_1/amd", "property": "dilute substitutional solute", "of": {"solute": "Ir"}, "method": {"name": "r²SCAN supercell, relaxed in a fixed cell and corrected for its strain", "program": "dft", "known_error": "In pure non-magnetic metals, plain r²SCAN missed 22 measured heats of solution by 0.13 eV on average and up to 0.5, 32 changes of volume by 0.6 Å³ and up to 3.8, with transition metals' the worst, and 18 bindings with a vacancy by 0.07 eV and up to 0.2, and all three heats at saturation were 0.3 to 0.7 eV too high."}, "notes": ["One atom of Ir took the place of one of Sn in a supercell of 48 atoms that repeats every 11.8 Å, and the atoms were relaxed in the fixed cell.", "No site between the atoms was calculated. Each relaxation kept its starting symmetry, so a lower form with less would have been missed. Zero-point motion and the entropy of vibrations are left out.", "The values leave out spin–orbit coupling.", "The remaining notes are on the crystal's structure and ground state.", "A real form can lie above another if it is made at high pressure or temperature. DFT can also misrank two forms, as r²SCAN puts rutile above anatase, and hcp Co above bcc.", "r²SCAN puts grey tin, the reference for Sn, about 0.1 eV per atom too far below white tin, the metal (against the real difference in Mehl et al., arXiv:2010.07168). So a metal's formation energy can be about 0.1 eV too high for each Sn atom, as our fit to measured intermetallics also finds, with a wide scatter. That changes its energy above the hull only where elemental Sn is a competing phase."], "caution": "The crystal's structure or ground state is in some doubt; see the notes after the results.", "values": {"replaces": "Sn", "heat_of_solution_from_its_element_eV": 0.15, "the_same_with_the_replaced_atom_put_in_its_reference_form_eV": 0.02, "heat_of_solution_at_saturation_eV": null, "change_of_volume_Å3_per_solute_atom": -14.3, "strongest_binding_with_a_neighbouring_vacancy_eV": null}, "structure": {"origin_choice": 2, "cell": {"a": 5.881, "c": 3.19}, "sites": [["Sn", "4a", 0, 0.75, 0.125]], "relaxed_in": "r²SCAN", "starting_structure": "a measured one from the Crystallography Open Database"}, "ground_state": {"method": "r²SCAN", "program": "dft", "energy_above_hull_meV_per_atom": 126, "magnetic_order": "none"}, "notes_on_the_results": {"notes": ["With a vacancy of Sn at 3.05 Å, a check fails. Of the 16 atoms over 5.9 Å away, it moves 1 by more than the 0.5 Å that is allowed. The largest such move is Sn's 0.54 Å, so the supercell may be too small for it, or the crystal unstable. So any figure below for the binding energy is only as calculated, and doesn't count as a value.", "Its heat of solution is 0.02 eV, counted from fcc Ir (space group Fm-3m). At saturation the heat is 0.92 eV, with a chemical potential, counted from the element at 0 K, of −0.89 eV for Ir, in equilibrium with solid IrSn₂ from the Materials Project. The higher that is, the less dissolves. The heats in these notes put the replaced atom in its element's reference form, which by this method lies 126 meV per atom below the host. That lowers them by as much, or by more where a compound sets one. The heat at saturation isn't settled for this form of the host, and is only for information.", "Relaxing moves the nearest atoms: 6 Sn by 0.38 Å inwards on average. By the cell's stress and the host's bulk modulus, each atom of Ir would shrink the crystal by 14.3 Å³, or 52% of a mean atom's volume. For the fixed cell's strain, 0.02 eV has been taken off its energy there. The Ir has next to no moment.", "Its binding energy with a vacancy of Sn at 3.05 Å is 0.10 eV, so they attract. There the Ir moves 0.36 Å away from the empty site. With other neighbours it is −0.16 eV for Sn at 3.19 Å. Each is counted from the solute and the vacancy in cells of their own, with every cell corrected for its strain.", "The remaining notes are on the crystal's structure and ground state.", "Another structure of this formula, a measured one (COD 9008568) in space group Fd-3m, lies 126 meV per atom below the crystal."]}, "run_times": {"this_property": ["Choice of a supercell: 3 s on 16 vCPUs (Intel Xeon).", "r²SCAN single point, 3 runs (2 atoms, 3,000 k-points): 8 s each on 4 vCPUs (AMD EPYC), summing to 24 s.", "r²SCAN single point, 7 runs: from 43 s (48 atoms, 16 k-points, spin-polarised) to 2.2 min (47 atoms, 5×5×5 k-mesh) on 16 vCPUs (AMD EPYC), summing to 9.6 min.", "r²SCAN relaxation in a fixed cell, 8 runs (16 k-points): from 36 s (47 atoms, 4 steps) to 3.5 min (47 atoms, 19 steps) on 16 vCPUs (AMD EPYC), summing to 9.7 min.", "Together these used 5.2 vCPU-hours.", "Its runs, timed or not, include those on the perfect crystal, but not any shared ones behind its elements' energies and its competing phases."]}}